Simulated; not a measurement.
{"formula": "Li2TlBiCl6", "space_group": "R-3", "property": "effective masses", "method": {"name": "r²SCAN+rVV10 without spin–orbit coupling or phonons, as the bare bands' conductivity masses, averaged over each edge's carriers at 300 K", "program": "The DFT code and BoltzTraP2 26.3.1", "known_error": "Without spin–orbit coupling, masses in compounds of Tl, Pb, Bi, Po or At can be far off, and in our tests on two lead chalcogenides were about four times the measured ones or more."}, "notes": ["A carrier's mass is the harmonic mean over directions.", "The distance to the next band is the least at one k-point, among the states within 0.1 eV of the edge.", "Spin–orbit coupling on its heavy atoms can change the masses markedly.", "The remaining notes are on the crystal's structure and ground state.", "Without spin–orbit coupling, the gap in r²SCAN+rVV10 of a compound of Pb, Bi or Po can be far wider than the real one, as it is in PbTe and Bi₂Te₃.", "With spin–orbit coupling a gap in r²SCAN+rVV10 is usually too narrow, so it needn't be nearer the real one than the gap without."], "structure": {"cell": {"a": 6.575, "c": 22.729}, "sites": [["Li", "6c", 0, 0, 0.1708], ["Tl", "3a", 0, 0, 0], ["Bi", "3b", 0, 0, 0.5], ["Cl", "18f", -0.002, 0.3471, 0.564]], "relaxed_in": "r²SCAN+rVV10", "starting_structure": "a calculated one from the Alexandria database"}, "values": {"electron_mass_mₑ": 1.0, "electron_masses_by_direction_mₑ": {"in the ab plane": 0.84, "along c": 1.8}, "electron_density_of_states_mass_mₑ": 1.0, "effective_density_of_conduction_states_at_300_K_per_cm3": 2.6e+19, "conduction_bottom_at": "Γ", "distance_to_the_next_conduction_band_eV": 0.23, "hole_mass_mₑ": 0.86, "hole_masses_by_direction_mₑ": {"in the ab plane": 0.92, "along c": 0.76}, "hole_density_of_states_mass_mₑ": 0.82, "effective_density_of_valence_states_at_300_K_per_cm3": 1.9e+19, "valence_top_at": "Γ", "distance_to_the_next_valence_band_eV": 1.12}, "ground_state": {"method": "r²SCAN+rVV10", "program": "dft", "energy_above_hull_meV_per_atom": 42, "magnetic_order": "none"}, "run_times": {"this_property": ["r²SCAN+rVV10 single point with band energies (10 atoms, 36 k-points, bands at 35 k-points): 5 s on 4 vCPUs (AMD EPYC).", "r²SCAN+rVV10 single point with band energies, 4 runs (10 atoms, 36 k-points): from 11 s (bands at 271 k-points) to 21 s (bands at 248 k-points) on 16 vCPUs, summing to 59 s.", "BoltzTraP2, band interpolation and Boltzmann transport (10 atoms, 4 bands, 530 irreducible k-points): 4 s on 4 vCPUs (AMD EPYC).", "Together these used 16 vCPU-minutes."]}}